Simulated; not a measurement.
{"formula": "LiAc(CN2)2", "space_group": "P2_1/m", "property": "refractive index and optical absorption", "method": {"name": "r²SCAN by independent particles, moved to HSE06's gap, without excitons, local fields, phonons or spin–orbit coupling", "program": "dft", "known_error": "In our tests on 54 crystals with direct gaps over 1.2 eV, it missed the refractive index measured below the gap by 3% on average, while Abbe numbers were about a quarter too high, and absorption near the edge was often only half the measured."}, "notes": ["Local fields, which are strong in a molecule or a molecular ion, would lower the index most along its bonds, and can halve the birefringence.", "The remaining notes are on the crystal's structure and ground state.", "The gap in r²SCAN is typically 20 to 30% too narrow, by our tests."], "structure": {"cell": {"a": 5.47, "b": 3.947, "c": 10.33, "beta": 101.76}, "sites": [["Li", "2e", 0.104, 0.25, 0.3569], ["Ac", "2e", 0.5095, 0.25, 0.8032], ["C", "2e", 0.7288, 0.25, 0.4766], ["C", "2e", 0.9307, 0.25, 0.1119], ["N", "2e", 0.1533, 0.25, 0.1631], ["N", "2e", 0.705, 0.25, 0.0664], ["N", "2e", 0.7207, 0.25, 0.3559], ["N", "2e", 0.7467, 0.25, 0.5963]], "relaxed_in": "r²SCAN", "starting_structure": "a guess, made by putting other elements into another crystal's structure, and relaxing or resizing it with learned potentials"}, "values": {"refractive_index_at_long_wavelengths": 1.97, "electronic_permittivity": 3.88, "refractive_index_at_589_nm": 2.02, "refractive_index_at_589_nm_by_polarisation": {"along b": 1.78, "at 29° from a": 2.03, "at 40° from c": 2.22}, "birefringence_at_long_wavelengths": 0.404, "birefringence_at_589_nm": 0.444, "abbe_number": 30, "onset_of_direct_absorption_at_1_per_μm_eV": 4.93, "onset_above_band_gap_eV": 0.45, "onset_of_direct_absorption_at_10_per_μm_eV": 5.47, "direct_absorption_at_589_nm_per_μm": 0, "efficiency_of_an_ideal_solar_cell_0.5_μm_thick_by_direct_absorption_percent": 0.0}, "ground_state": {"method": "r²SCAN", "program": "dft", "energy_above_hull_meV_per_atom": 0, "magnetic_order": "none"}, "notes_on_the_results": {"notes": ["Every transition is moved up by 0.76 eV, which makes the least direct gap 4.55 eV, as in HSE06. The band gap in HSE06 is 4.48 eV, and without phonons nothing is absorbed between the two.", "The transition across r²SCAN's least direct gap, at Γ, is forbidden or nearly so: its Kane energy 2|p|²/m is under 0.01 eV. The first transition at that point whose mean Kane energy is 1 eV or more lies 2.47 eV higher.", "Direct absorption that is under 1 per μm, but can still matter in a thick piece, begins at the least direct gap of 4.55 eV.", "Some polarisation reaches 1 per μm at 4.90 eV, and at 5.00 eV all of them do, a spread of 0.10 eV. The first polarisation lies at 30° from c and the last along b, 90° apart.", "Up to 12 eV, the mean ε₂, smoothed by 0.1 eV, has a peak of 6.6 at 7.0 eV.", "The onsets share the error of HSE06's gap. In our tests on crystals other than halides to which it gave 4 to 6 eV, HSE06 missed 14 measured band gaps by 0.4 eV on average, nearly always too narrow, and 28 edges of absorption by as much, either way."]}, "run_times": {"this_property": ["HSE06 single point with band energies (16 atoms, 32 k-points, bands at 7 k-points): 22 s on 16 vCPUs (Intel Xeon).", "r²SCAN single point with independent-particle optics, 2 runs (16 atoms, 80 k-points): 37 s (1 k-point for the optics, 52 empty bands) and 15 min (72 empty bands, k·p interpolation between the k-points) on 4 vCPUs (Intel Xeon).", "Together these used 69 vCPU-minutes."]}}